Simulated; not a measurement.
{"formula": "V3SBr6Cl", "space_group": "Cm", "property": "electric field gradients and quadrupole couplings", "method": {"name": "r²SCAN+U+rVV10 (U = 1 eV on V)", "program": "dft", "known_error": "In our tests on 74 crystals, none a known magnet or with a U, 83 quadrupole couplings lay typically 10% from the measured ones, but small ones can be far off, and in four salts with nearly degenerate d orbitals Fe's Mössbauer splittings were mostly 1.6 to 3 times too large."}, "notes": ["The gradients are for atoms at rest. Vzz is the tensor's principal value of largest size. A coupling is the size of eQVzz/h, for the isotope's tabulated quadrupole moment Q (Stone, IAEA, INDC(NDS)-0833, 2021). A site's number counts its element's sites in the structure's order.", "The gradients are those of the magnetic state, whose order, uneven filling of the orbitals or slight distortion can give a site a gradient or an asymmetry that the structure's symmetry forbids. Where it makes a site's atoms differ, the largest is given. An NQR line leaves out the hyperfine field of that order, which would split it.", "The remaining notes are on the crystal's structure and ground state.", "In our tests on five chlorides and bromides, the gap in r²SCAN with a U was up to 1.5 eV too narrow.", "r²SCAN+U+rVV10 can choose the wrong magnetic order, or give one to a crystal that really has none.", "With a U, an order of the d orbitals can distort a crystal far more than it really does."], "caution": "Some of these results are doubtful; see the notes after them.", "structure": {"cell": {"a": 12.725, "b": 7.177, "c": 6.002, "beta": 90.33}, "sites": [["V", "2a", 0, 0, 0], ["V", "4b", 0.2456, 0.2382, 0.9963], ["S", "2a", 0.1634, 0, 0.7924], ["Br", "2a", 0.328, 0, 0.2564], ["Br", "2a", 0.6659, 0, 0.763], ["Br", "4b", 0.0816, 0.2459, 0.2467], ["Br", "4b", 0.4136, 0.2519, 0.7642], ["Cl", "2a", 0.8296, 0, 0.2197]], "relaxed_in": "r²SCAN+U+rVV10 (U = 1 eV on V)", "starting_structure": "a calculated one, made by putting other elements into a structure from the Materials Project or the Crystallography Open Database and relaxing it with the learned potential PET-OMat"}, "values": {"sites": {"V1": {"Vzz_1e21_V_per_m2": -8.92, "asymmetry": 0.03, "isotope": "51V", "quadrupole_coupling_size_MHz": 11.2, "highest_NQR_line_MHz": 2.4}, "V2": {"Vzz_1e21_V_per_m2": 6.61, "asymmetry": 0.7, "isotope": "51V", "quadrupole_coupling_size_MHz": 8.32, "highest_NQR_line_MHz": 1.69}, "S": {"Vzz_1e21_V_per_m2": -1.18, "asymmetry": 0.98, "isotope": "33S", "quadrupole_coupling_size_MHz": 1.97, "highest_NQR_line_MHz": 1.13}, "Br1": {"Vzz_1e21_V_per_m2": -25.0, "asymmetry": 0.04, "isotope": "79Br", "quadrupole_coupling_size_MHz": 187, "highest_NQR_line_MHz": 93.3}, "Br2": {"Vzz_1e21_V_per_m2": -25.1, "asymmetry": 0.28, "isotope": "79Br", "quadrupole_coupling_size_MHz": 187, "highest_NQR_line_MHz": 94.9}, "Br3": {"Vzz_1e21_V_per_m2": -21.2, "asymmetry": 0.19, "isotope": "79Br", "quadrupole_coupling_size_MHz": 158, "highest_NQR_line_MHz": 79.7}, "Br4": {"Vzz_1e21_V_per_m2": -20.9, "asymmetry": 0.45, "isotope": "79Br", "quadrupole_coupling_size_MHz": 156, "highest_NQR_line_MHz": 80.6}, "Cl": {"Vzz_1e21_V_per_m2": -2.98, "asymmetry": 0.24, "Vzz_axis": "at 53° to its shortest bond (to V)", "isotope": "35Cl", "quadrupole_coupling_size_MHz": 5.88, "highest_NQR_line_MHz": 2.97}}}, "ground_state": {"method": "r²SCAN+U+rVV10", "program": "dft", "energy_above_hull_meV_per_atom": 32, "magnetic_order": "ferromagnetic", "kind_of_order_is_decided_in_this_method": false}, "notes_on_the_results": {"notes": ["By Löwdin's projections, Cl's p orbital along the axis of Vzz holds 1.85 electrons, and the two across it 1.81 each on average. These counts move charge from anions to cations, so they compare only between sites with like neighbours, and to about 0.03 electron. In our tests an imbalance of under 0.2 electron followed the gradient poorly.", "Where the asymmetry is near 1, Vzz's sign and axis say little.", "The remaining notes are on the crystal's structure and ground state.", "The crystal's relaxation began in space group P3m1 with 11 atoms in the primitive cell, and didn't keep that symmetry.", "The electrons with a U may settle in several states, and this is the lowest that a search found in this cell."]}, "run_times": {"this_property": ["r²SCAN+U+rVV10 single point with electric field gradients (22 atoms, 108 k-points, spin-polarised): 3.4 min on 16 vCPUs (Intel Xeon).", "r²SCAN+U+rVV10 single point (22 atoms, 108 k-points, spin-polarised): 2.9 min on 16 vCPUs (Intel Xeon).", "Together these used 1.7 vCPU-hours."]}}